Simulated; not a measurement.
{"formula": "Na2PuCl5", "space_group": "Cmcm", "property": "Bader charges", "method": {"name": "r²SCAN+U (U = 1 eV on Pu), with Bader's analysis of the density", "program": "our DFT code", "known_error": "In our tests on over 100 crystals, our DFT code's and VASP's mean charges of an element differed by 0.01 e in the median, and by about 0.3 e at most, in perchlorates, where our DFT code's match a calculation with all the electrons."}, "notes": ["A Bader charge is not an oxidation state: in a salt it's usually smaller, and in an alloy it also counts how the atoms share the space.", "Our own script averages the atoms' charges, and gives any maximum of the density on a bond between two like atoms of a non-metal or metalloid to those atoms.", "The values leave out spin–orbit coupling.", "The remaining notes are on the crystal's structure and ground state.", "r²SCAN+U can choose the wrong magnetic order, or give one to a crystal that really has none."], "caution": "The crystal's structure or ground state is in some doubt; see the notes after the results.", "values": {"mean_charges_e": {"Na": 0.89, "Pu": 2.07, "Cl": -0.77}, "mean_basin_volumes_Å3": {"Na": 9.8, "Pu": 21.2, "Cl": 36.3}}, "structure": {"cell": {"a": 5.404, "b": 13.54, "c": 13.726}, "sites": [["Na", "8f", 0, 0.1465, 0.0548], ["Pu", "4c", 0, 0.8091, 0.25], ["Cl", "4c", 0, 0.255, 0.25], ["Cl", "8f", 0, 0.0459, 0.6195], ["Cl", "8f", 0, 0.3086, 0.5852]], "relaxed_in": "r²SCAN+U (U = 1 eV on Pu)", "starting_structure": "a calculated one from the Alexandria database"}, "ground_state": {"method": "r²SCAN+U", "program": "our DFT code", "energy_above_hull_meV_per_atom": 50, "magnetic_order": "ferromagnetic", "kind_of_order_is_decided_in_this_method": false}, "notes_on_the_results": {"notes": ["The basins leave out 12% of the cell, where the density is under 0.001 electrons per bohr³.", "The remaining notes are on the crystal's structure and ground state.", "The ground state's moments on plutonium are the spins alone, without the orbital moments that spin–orbit coupling brings. The real moments on plutonium, and their order, may be quite different, or they may vanish.", "The magnetic order is undecided, since the lowest states are too close to rank with confidence."]}, "run_times": {"this_property": ["Our DFT code, r²SCAN+U single point with Bader charges (16 atoms, 80 k-points, spin-polarised): 56 s on 16 vCPUs (Intel Xeon)."]}}